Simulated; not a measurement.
{"property": "capture of carriers at a defect's level", "host": "Hf₀.₅Zr₀.₅O₂ in hafnia's polar orthorhombic form, with Hf and Zr in alternate (001) planes", "formula": "HfZrO4", "space_group": "Pc", "defect": "F on a site of O next to N on a site of O", "symbol": "F_O–N_O", "level": "(+1/0)", "lies_on": "site 1 of O's 4 kinds (1 Hf and 2 Zr at a mean 2.11 Å in the crystal) and site 4 of O's 4 kinds (2 Hf and 2 Zr at a mean 2.19 Å in the crystal)", "method": "Every value is calculated by DFT, and not measured, in our plane-wave PAW DFT code. Each is under its method's name: the screened hybrid HSE06; DD-r²SCAN, which is r²SCAN with a share of 1/ε∞ = 0.205 of unscreened exact exchange; the middle-range hybrid HISS; or plain r²SCAN, whose gap is too narrow. The cell has 144 sites, on r²SCAN's lattice, with one mean-value k-point and smooth cutoffs centred on 510 eV (HSE06 and HISS) and 570 eV (DD-r²SCAN and r²SCAN). Each charge's start came from a search of many sites, shapes and spins in r²SCAN and HSE06, on an earlier build. HSE06 relaxed those starts. To find two states that a downhill path joins, one charge's structure is then given the other charge and relaxed. Each method relaxed both states at those spins, and followed each along the line through the minima, with closed shells kept unpolarised. Lower electronic states were searched for at both minima's structures, and not at the other points. The points take a looser SCF tolerance than the default, which moved a test's energy by under 0.2 meV. Where the carrier leaves its orbital on the defect, the difference of the two curves is extended as a straight line. Levels have Kumagai and Oba's correction (Phys. Rev. B 89, 195205), and count from that method's own band edges. The ions beyond the cell are added, as a second vibration that a point charge displaces, to the relaxation energies, Huang–Rhys factors, light, barriers and cross-sections. Cross-sections follow Alkauskas, Yan and Van de Walle (Phys. Rev. B 90, 075202), on each method's anharmonic curves. All take HSE06's electron–phonon coupling with the bands within 26 meV of the edge, uncorrected for the cell's charge, and a point charge's Sommerfeld factor at HSE06's harmonic mean mass. That analysis is by our own code. There is no spin–orbit coupling, dispersion term, vibrational entropy or narrowing of the gap by vibrations.", "lab_check": {"result": "This kind missed most of the marks that were set before it was compared with measurements. Only its levels passed. The figures are HSE06's, mostly for Si, Ge and GaN, and no gate oxide or silicon nitride was checked.", "levels": "Passed in HSE06 and DD-r²SCAN, and missed in the other two. 55 of 57 were found, and missed by 0.13 eV on average (10% of the gap), and by up to 0.67. DD-r²SCAN's missed by 0.13, HISS's by 0.18 and r²SCAN's by 0.28. Differences within a host missed by 0.14 eV, which is 90% of their mean size, though those over 0.2 eV had the right sign in 93% of pairs. The only three in oxides (Ga₂O₃ and ZnO) were all about 0.4 eV too shallow (34 to 71% of their depth). HSE06's gaps of GaN and AlN are 8% too narrow, and the other hybrids' 5 to 16% too wide. Oxides' gaps may be further off.", "relaxation_energies": "Missed. 20 were too large by 0.17 eV on average (53% of the measured mean), as an offset and not a factor, and the other hybrids' were larger still. In GaN about 0.07 eV of that comes from how the measured ones are defined. Changes within a host were good to 28%, and those over 0.1 eV had the right sign in 96% of pairs. Ten phonon energies were 37% too low, largely as they leave out the ions beyond the cell.", "light": "Missed. All 16 energies were too low, by 0.45 eV on average (17%; DD-r²SCAN's missed by 12% and HISS's by 11%) and by up to 1.3 in ZnO, though changes over 0.2 eV within a host all had the right sign. Ten widths in GaN were within 11% on average, but their order was unreliable.", "cross_sections": "Missed badly. 30 of 44 got a value. The 16 that release under three times their relaxation energy were off by a median factor of 10, and by up to 10⁵. The other 14 were off by a median factor of about 6,000, and by up to 10¹⁰ or more, nearly all too low, as were all 7 at attractive centres.", "barriers": "Missed. The cross-sections' own had a value for only 11, which missed by 0.02 eV on average, or as much as their size. Of the 16 classical barriers on the curves, 8 were under 0.1 eV, and the rest were 0.12 to 2.3 eV. So a high barrier or a small cross-section here doesn't show that the real capture is slow."}, "known_error": "A random sample, of 69 levels of 25 defects, was repeated in HSE06 in a cell about twice as large, at one k-point. In gaps over 2 eV the levels moved by 0.3% of the gap on average, the relaxation energies by 1.5% of their mean and the barriers by 5% of theirs. In narrower gaps those were 1.3%, 7% and 27%, the last mostly in a few cases. Cross-sections typically moved under twofold, but at worst by over 10⁵ (in Ge). By the later, fuller set of those repeats, about one in nine distances between the minima, and one in seven Huang–Rhys factors, moved by 10% or more. Searching 26 crossings in all coordinates changed their barriers by about 20% of their mean, and lowered 5 by over 0.1 eV. In a small cell, VASP's HSE06 repeated 172 sums of the two relaxation energies to 0.3% of their mean in the wider gaps, and to 0.5% in the narrower. In one more it ended in another electronic state, and was 55% higher. A barrier that rests on an extended curve is rough. Searching 61 defects again, with three times the random moves, found a lower state at 7 of their 183 stable charges (4%).", "definitions": "Q is the mass-weighted distance along the straight line from the higher charge's minimum (x = 0) to the lower's (x = 1). A charge's relaxation energy is its energy at the other's structure above its own minimum. Its phonon energy is from the cell's curvature along Q about that minimum, and its Huang–Rhys factor counts the phonons in its relaxation. A barrier on the curves is the least classical energy at which the two states meet, with the carrier at its band's edge. Tunnelling or a crossing off the line can make a real activation energy far lower, and a repulsive centre's field adds to it. Marcus's is (released − λ)²/4λ, for the mean relaxation energy λ, where the two are within twofold. A capture is inverted if it releases more than the final charge's relaxation energy. Light's energies are vertical ones, between the level and that band's edge. They're given where they lie in the gap and both charges keep the carrier on the defect, and don't show that it glows. A width is at half height, for a Gaussian. It takes one vibration along the line for all those in the cell, and so is narrower than they would give wherever soft and stiff ones both take part. A cross-section is for direct capture by many phonons alone, into one final structure, and is the coefficient over √(3kT/m), with the density-of-states mass. It leaves out capture through excited or hydrogen-like states, other vibrations, Auger capture and light, so a real one can be far larger. The carrier is taken to be in its band, though many oxides trap holes by themselves. A host's atom between the sites, with an empty site beside it, has sometimes just swung aside by about 1 Å, with its bonds whole. A small v is a vacancy.", "notes_with_values_in_HSE06_unless_they_name_another_method": ["In this host HSE06 traps a hole with no defect, about 0.35 eV from its band's edge. So a defect binds one only by as much as its level is deeper than that.", "Some of these results are doubtful; see the notes after them."], "band_gap_eV": {"HSE06": 5.62, "DD-r²SCAN": 6.33, "HISS": 6.49, "r²SCAN": 4.47}, "level_above_valence_band_eV": {"HSE06": 1.25, "DD-r²SCAN": 1.68, "HISS": 1.86, "r²SCAN": 0.59}, "distance_between_the_minima_u½Å": {"HSE06": 3.16, "DD-r²SCAN": 3.17, "HISS": 3.19, "r²SCAN": 3.03}, "longest_move_of_an_atom_Å": {"HSE06": 0.14, "DD-r²SCAN": 0.14, "HISS": 0.14, "r²SCAN": 0.14}, "part_of_each_relaxation_energy_from_ions_beyond_the_cell_eV": 0.29, "states": [{"charge": 1, "net_spin_μB": 1, "structure_in_HSE06": "One F lies on a 3-fold site of O, with 2 Zr at 2.13 to 2.35 Å, 1 Hf at 2.25 Å, 1 N at 2.57 Å and 4 O at 2.64 to 2.76 Å. One N lies on a 4-fold site of O, with 2 Hf at 2.17 to 2.28 Å, 2 Zr at 2.21 to 2.29 Å, 4 O at 2.45 to 2.73 Å and 1 F at 2.57 Å. Those two atoms are 2.57 Å apart.", "relaxation_is_a_rough_one_from_an_extended_curve_in": "r²SCAN", "relaxation_energy_eV": {"HSE06": 1.15, "DD-r²SCAN": 1.21, "HISS": 1.31, "r²SCAN": 0.96}, "phonon_energy_meV": {"HSE06": 27, "DD-r²SCAN": 28, "HISS": 29, "r²SCAN": 26}, "Huang_Rhys_factor": {"HSE06": 35.0, "DD-r²SCAN": 37.0, "HISS": 39.0, "r²SCAN": 29.0}}, {"charge": 0, "net_spin_μB": 0, "structure_in_HSE06": "One F lies on a 3-fold site of O, with 2 Zr at 2.11 to 2.34 Å, 1 Hf at 2.28 Å, 1 N at 2.54 Å and 3 O at 2.65 to 2.74 Å. One N lies on a 4-fold site of O, with 2 Zr at 2.09 to 2.20 Å, 2 Hf at 2.12 to 2.16 Å, 1 F at 2.54 Å and 3 O at 2.60 to 2.67 Å. Those two atoms are 2.54 Å apart.", "relaxation_energy_eV": {"HSE06": 1.3, "DD-r²SCAN": 1.34, "HISS": 1.41, "r²SCAN": 1.17}, "phonon_energy_meV": {"HSE06": 30, "DD-r²SCAN": 30, "HISS": 31, "r²SCAN": 29}, "Huang_Rhys_factor": {"HSE06": 37.0, "DD-r²SCAN": 38.0, "HISS": 39.0, "r²SCAN": 34.0}}], "electron_capture": {"reaction": "F_O–N_O(+1) + e⁻ → F_O–N_O(0)", "centre": "attractive", "energy_released_eV": {"HSE06": 4.37, "DD-r²SCAN": 4.65, "HISS": 4.63, "r²SCAN": 3.88}, "Marcus's_barrier_eV": {"HSE06": 2.02, "DD-r²SCAN": 2.24, "HISS": 1.97, "r²SCAN": 1.86}, "emitted_light_eV": {"HSE06": 3.07, "DD-r²SCAN": 3.32, "HISS": 3.22, "r²SCAN": 2.7}, "its_width_at_0_K_eV": {"HSE06": 0.54, "DD-r²SCAN": 0.55, "HISS": 0.56, "r²SCAN": 0.53}, "absorbed_light_that_frees_the_carrier_eV": {"HSE06": 5.52, "DD-r²SCAN": 5.86, "HISS": 5.94}, "doubts_on_the_cross_section": "In HSE06 the capture releases over three times its relaxation energy, where one vibration gives far too little, and other routes usually take over. An attractive centre often captures much faster through its hydrogen-like states.", "direct_multiphonon_cross_section_at_300_K_cm²": {"HSE06": "under 1e-24", "DD-r²SCAN": "under 1e-24", "HISS": "under 1e-24", "r²SCAN": "under 1e-24"}, "in_HSE06": {"coupling_eV_per_u½Å": 0.0037, "coupling_taken_at": "F_O–N_O(0)", "Sommerfeld_factor_at_300_K": 9.2}}, "hole_capture": {"reaction": "F_O–N_O(0) + h⁺ → F_O–N_O(+1)", "centre": "neutral", "energy_released_eV": {"HSE06": 1.25, "DD-r²SCAN": 1.68, "HISS": 1.86, "r²SCAN": 0.59}, "barrier_rests_on_an_extended_curve_in": "HSE06, DD-r²SCAN, HISS and r²SCAN", "barrier_on_the_curves_eV": {"HSE06": 0.0, "DD-r²SCAN": 0.06, "HISS": 0.07, "r²SCAN": 0.04}, "Marcus's_barrier_eV": {"HSE06": 0.0, "DD-r²SCAN": 0.03, "HISS": 0.05, "r²SCAN": 0.05}, "emitted_light_eV": {"HSE06": 0.1, "DD-r²SCAN": 0.47, "HISS": 0.56}, "absorbed_light_that_frees_the_carrier_eV": {"HSE06": 2.55, "DD-r²SCAN": 3.02, "HISS": 3.27, "r²SCAN": 1.76}, "doubts_on_the_cross_section": "The coupling along the line is very weak, as it is where symmetry forbids it, so other vibrations, or a band just past the edge, may carry the capture.", "direct_multiphonon_cross_section_at_300_K_cm²": {"HSE06": 4.2e-16, "DD-r²SCAN": 1.1e-16, "HISS": 7.3e-17, "r²SCAN": 9e-17}, "its_range_among_the_hybrids_in_decades": 0.8, "in_HSE06": {"coupling_eV_per_u½Å": 0.0036, "coupling_taken_at": "F_O–N_O(+1)", "Sommerfeld_factor_at_300_K": 1.0, "coefficient_at_300_K_cm³_per_s": 3.1e-09, "cross_section_cm²": {"150 K": 6.4e-16, "450 K": 3.1e-16}, "its_activation_energy_near_300_K_eV": -0.02}}, "agreement_between_methods": {"the_level_lies": {"in the gap's lower half": "HSE06, DD-r²SCAN, HISS and r²SCAN"}, "the_lower_barrier_on_the_curves_is": {"the hole's": "HSE06, DD-r²SCAN, HISS and r²SCAN"}, "the_electron's_capture_is": {"inverted": "HSE06, DD-r²SCAN, HISS and r²SCAN"}, "the_hole's_capture_is": {"inverted": "HSE06, DD-r²SCAN and HISS", "not inverted": "r²SCAN"}, "range_of_λ_among_the_hybrids_as_percent_of_its_mean": 10}, "atoms_in_HSE06": {"orbital_that_takes_the_carrier": "By Löwdin's projections at x = 0.5 and one k-point, which can make like atoms differ, it has 56% on N1 (mostly p), 8% on O1 (mostly p), 6% on O2 (mostly p) and 6% on Zr2 (mostly d), and 2% on the half of the atoms that is furthest from the defect.", "bonds_and_near_distances_that_change_most_Å_from_+1_to_0": ["Zr2–N1 2.210 → 2.091", "Hf2–N1 2.276 → 2.163", "Zr3–N1 2.292 → 2.204", "Hf1–O9 2.129 → 2.216", "Zr3–O10 2.153 → 2.231", "Zr3–O8 2.126 → 2.198"], "columns": "atom | place at x = 0, in Å from the defect's middle | move to x = 1, in Å | moments at x = 0 and 1, in μB | Bader charges likewise", "nearest_atoms": ["F1 | -0.38 1.20 0.28 | -0.01 0.03 -0.01 | 0.00 0.00 | -0.83 -0.82", "N1 | 0.38 -1.20 -0.28 | -0.01 0.06 0.00 | 0.62 0.00 | -1.34 -1.75", "Zr1 | -1.28 2.97 1.05 | 0.01 0.00 0.00 | 0.00 0.00 | 2.76 2.75", "Hf1 | 1.81 -2.25 -1.52 | -0.08 0.07 0.02 | 0.02 0.00 | 2.75 2.74", "Zr2 | 1.57 0.13 1.03 | -0.08 -0.07 -0.01 | 0.04 0.00 | 2.71 2.67", "Hf2 | -0.94 0.10 -1.60 | 0.08 -0.07 -0.02 | 0.04 0.00 | 2.76 2.74", "Zr3 | -1.25 -2.24 0.96 | 0.09 0.08 -0.01 | 0.03 0.00 | 2.72 2.70", "O1 | 0.20 -1.23 2.17 | -0.01 -0.01 0.14 | 0.10 0.00 | -1.35 -1.38", "O2 | 0.17 -1.24 -2.75 | 0.00 0.00 -0.13 | 0.08 0.00 | -1.35 -1.38", "O3 | -2.93 1.84 0.27 | -0.02 0.02 0.03 | 0.00 0.00 | -1.37 -1.37", "O4 | -2.28 -0.82 -0.29 | 0.00 0.02 -0.01 | 0.00 0.00 | -1.38 -1.39", "O5 | 2.26 1.83 0.24 | -0.01 -0.03 -0.01 | 0.00 0.00 | -1.36 -1.37", "O6 | 3.08 -0.88 -0.26 | -0.01 -0.01 0.00 | 0.00 0.00 | -1.38 -1.38", "O7 | 0.35 3.80 -0.27 | 0.01 0.01 0.00 | 0.00 0.00 | -1.39 -1.39", "O8 | -2.99 -3.22 0.25 | 0.04 0.01 0.00 | 0.00 0.00 | -1.37 -1.37", "O9 | 3.53 -3.25 -2.29 | -0.01 0.01 -0.01 | 0.01 0.00 | -1.37 -1.38", "O10 | -1.77 -3.23 2.81 | 0.01 0.00 0.01 | 0.00 0.00 | -1.38 -1.38"]}, "curves_in_HSE06": {"columns": "x | Q in u½Å | the cell's energy in eV above its own minimum, of F_O–N_O(+1) | of F_O–N_O(0). Brackets mark a point that the curve leaves out, as one charge's electrons are changing their state there or before it, and a dash one that wasn't obtained.", "points": ["-1.71 | -5.39 | 2.598 | 6.748", "-1.25 | -3.95 | 1.399 | 4.802", "-0.82 | -2.58 | 0.599 | 3.209", "-0.40 | -1.25 | 0.141 | 1.936", "0.00 | 0.00 | 0.000 | 1.014", "0.25 | 0.79 | 0.056 | 0.578", "0.50 | 1.58 | 0.222 | 0.260", "0.75 | 2.37 | 0.495 | 0.066", "1.00 | 3.16 | 0.861 | 0.000", "1.37 | 4.32 | (1.452) | 0.146", "1.74 | 5.50 | – | 0.607", "2.12 | 6.69 | – | 1.408", "2.50 | 7.91 | – | 2.608"]}, "host_crystal": {"primitive_cell_Å": ["0.0000 5.0511 0.0000", "-0.0077 0.0000 5.0781", "5.2654 0.0000 -0.0080"], "supercell_matrix": [[-2, 1, -1], [1, -2, -1], [-1, -2, 1]], "nearest_image_Å": 12.5, "means_over_directions_in_r²SCAN": {"optical_permittivity": 4.88, "static_permittivity": 23.6, "mean_longitudinal_optical_phonon_meV": 83}, "masses_of_one_band_and_valley_in_HSE06": {"electron": {"density_of_states": 1.8, "harmonic_mean": 1.8}, "hole": {"density_of_states": 2.5, "harmonic_mean": 1.7}}}, "notes_on_the_results": {"notes_with_values_in_HSE06_unless_they_name_another_method": ["This F_O–N_O(+1) lies 0.48 eV above the lowest that was found at that charge, which lies on site 1 of O's 4 kinds (1 Hf and 2 Zr at a mean 2.11 Å in the crystal) and site 2 of O's 4 kinds (2 Hf and 1 Zr at a mean 2.11 Å in the crystal). The level between the two charges' lowest states, which needs a change of site, is at 1.73 eV from the valence band's edge.", "F_O–N_O(+1) is never the lowest charge (a negative U), by at least 0.04 eV: +2 and 0 are equal at 1.77 eV from the valence band's edge, though their lowest states and its own aren't all on one kind of site."]}, "run_times": ["HSE06 relaxation and search for lower electronic states in our DFT code, 4 runs (144 atoms): 27 to 39 s each on one H100.", "HSE06 in our DFT code: both charges' relaxations, the points of both curves, and the searches for lower electronic states (144 atoms): 241 s on one H100.", "HSE06 relaxation of the perfect supercell, and band edges in the primitive cell, in our DFT code (144 atoms): 24 s on one H200.", "HSE06 electron–phonon couplings with the band edges in our DFT code (144 atoms): 143 s on one H100.", "DD-r²SCAN in our DFT code: both charges' relaxations, the points of both curves, and the searches for lower electronic states (144 atoms): 307 s on one H100.", "DD-r²SCAN relaxation of the perfect supercell, and band edges in the primitive cell, in our DFT code (144 atoms): 31 s on one H200.", "HISS in our DFT code: both charges' relaxations, the points of both curves, and the searches for lower electronic states (144 atoms): 300 s on one H100.", "HISS relaxation of the perfect supercell, and band edges in the primitive cell, in our DFT code (144 atoms): 34 s on one H200.", "r²SCAN in our DFT code: both charges' relaxations, the points of both curves, and the searches for lower electronic states (144 atoms): 851 s on 32 vCPUs (Intel Xeon 6975P-C).", "r²SCAN relaxation of the perfect supercell, and band edges in the primitive cell, in our DFT code (144 atoms): 30 s on 32 vCPUs (AMD EPYC)."]}